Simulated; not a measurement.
{"material": "amorphous Ti₁O₁.₇₁N₀.₁₉ on GaN", "family": "amorphous insulators on GaN and silicon carbide", "design": {"channel": "GaN", "host": "Ti", "guest": null, "share": 0.3, "nitrogen": 0.1}, "what": "one periodic stack of amorphous Ti₁O₁.₇₁N₀.₁₉ and GaN(0001), with two interfaces", "formula": "Ga120Ti38H18N128O73", "method": "Quenched from the melt with the learned potential PET-MAD, and partly relaxed in r²SCAN with the channel's inner planes held. The barriers use this stack's line-up, HSE06 edges for the channel, and dielectric-dependent PBE0 edges for the vibrating glass. The channel is two mirrored halves, whose backs are capped with hydrogen and face each other across a gap.", "check_against_measurements": {"summary": "Barriers for holes were compared with 18 photoemission values from three groups, mostly of simple oxides on GaN. A change of insulator within one group's values was 0.63 eV off, against 1.03 eV for predicting no change, but among the metal oxides alone it was hardly better than predicting no change. Barriers for electrons failed the same check (1.6 eV off, no better than no change), and oxynitrides, the interface's own dipole and the other properties are unchecked.", "properties": {"barrier for holes": {"bar": "missed, with an error in a change of 0.63 eV, where 0.5 was allowed and predicting no change gives 1.03", "least_change_taken_as_resolved": "0.65 eV"}}, "failed": {"barrier for electrons": "an error in a change of 1.63 eV, against a bar of 0.50 and 1.60 for predicting no change"}}, "known_limit": "Against 12 measured cases on GaN and SiC, ten of this method's conduction edges were within about 0.8 eV, as often high as low. MgO's was about 3 eV too low, and that of an oxide of Al and Ti 1.5 eV too high. So a change in the barrier for electrons between insulators was no better than predicting none.", "caveats": ["By our own rule, a cell is partly crystallised if its cations' strongest Bragg peak is over half a perfect crystal's. Glassy ones have 0.15 to 0.4 of it, and some lie between.", "The hybrid's gaps of these glasses can miss those of real films by about 2 eV either way. Silica's is 9.9 eV against a measured 8.9 (Afanas'ev and Stesmans, 2000), and MgO's barriers on GaN are 2.3 eV for holes and 0.1 for electrons, against a measured 1.2 and 2.8 (Supardan and colleagues, 2019)."], "against_photoemission": "This very pair wasn't compared. In the check's TiO₂ on GaN, the insulator's conduction edge over the channel's valence edge is 0.53 eV above one group's measured value, and the barrier for holes is 0.34 eV above one group's measured value. Nitrogen moves the valence edge, and this design may miss by another amount.", "quench_ps": 13.8, "partly_crystallised": false, "strongest_bragg_peak_of_the_cations": 0.246, "barriers_ev": {"electrons": 0.537, "holes": 0.219}, "r2scan_gap_at_one_k_point_ev": 2.263, "largest_force_left_ev_angstrom": 0.077, "structure_from_learned_potential": {"lattice_angstrom": [[9.567, 5.524, 0.0], [-9.567, 5.524, 0.0], [0.0, 0.0, 45.729]], "sites_fractional": [["Ga", 0.0068, 0.5044, 0.6092], ["Ga", 0.1658, 0.8381, 0.6136], ["Ga", 0.996, 0.997, 0.6107], ["Ga", 0.1606, 0.3304, 0.6169], ["Ga", 0.3345, 0.6725, 0.6135], ["Ga", 0.3379, 0.1706, 0.6134], ["Ga", 0.5008, 0.4969, 0.6153], ["Ga", 0.6676, 0.8289, 0.6172], ["Ga", 0.5051, 0.0045, 0.6149], ["Ga", 0.673, 0.3369, 0.6103], ["Ga", 0.8365, 0.6684, 0.6097], ["Ga", 0.8345, 0.1678, 0.613], ["N", 0.1719, 0.6759, 0.5982], ["N", 0.3369, 0.0019, 0.6003], ["N", 0.1672, 0.1678, 0.6009], ["N", 0.3311, 0.4989, 0.6026], ["N", 0.5059, 0.8376, 0.601], ["N", 0.5034, 0.3346, 0.5988], ["N", 0.6649, 0.6641, 0.6001], ["N", 0.8275, 0.9975, 0.5993], ["N", 0.6679, 0.1665, 0.5989], ["N", 0.8379, 0.5028, 0.5968], ["N", 0.003, 0.8351, 0.5971], ["N", 0.0016, 0.3332, 0.599], ["Ga", 0.1681, 0.669, 0.5561], ["Ga", 0.3342, 0.0, 0.5573], ["Ga", 0.1671, 0.1675, 0.5573], ["Ga", 0.3326, 0.4994, 0.5581], ["Ga", 0.5018, 0.8347, 0.5578], ["Ga", 0.5003, 0.3337, 0.5565], ["Ga", 0.6656, 0.6666, 0.5571], ["Ga", 0.8311, 0.9988, 0.5569], ["Ga", 0.6665, 0.1658, 0.5565], ["Ga", 0.8338, 0.5003, 0.5552], ["Ga", 0.0012, 0.8336, 0.5555], ["Ga", 0.0004, 0.3323, 0.5565], ["N", 0.0, 0.5, 0.5428], ["N", 0.1667, 0.8333, 0.5428], ["N", 0.0, 0.0, 0.5428], ["N", 0.1667, 0.3333, 0.5428], ["N", 0.3333, 0.6667, 0.5428], ["N", 0.3333, 0.1667, 0.5428], ["N", 0.5, 0.5, 0.5428], ["N", 0.6667, 0.8333, 0.5428], ["N", 0.5, 0.0, 0.5428], ["N", 0.6667, 0.3333, 0.5428], ["N", 0.8333, 0.6667, 0.5428], ["N", 0.8333, 0.1667, 0.5428], ["Ga", 0.0, 0.5, 0.5], ["Ga", 0.1667, 0.8333, 0.5], ["Ga", 0.0, 0.0, 0.5], ["Ga", 0.1667, 0.3333, 0.5], ["Ga", 0.3333, 0.6667, 0.5], ["Ga", 0.3333, 0.1667, 0.5], ["Ga", 0.5, 0.5, 0.5], ["Ga", 0.6667, 0.8333, 0.5], ["Ga", 0.5, 0.0, 0.5], ["Ga", 0.6667, 0.3333, 0.5], ["Ga", 0.8333, 0.6667, 0.5], ["Ga", 0.8333, 0.1667, 0.5], ["N", 0.1667, 0.6667, 0.486], ["N", 0.3333, 1.0, 0.486], ["N", 0.1667, 0.1667, 0.486], ["N", 0.3333, 0.5, 0.486], ["N", 0.5, 0.8333, 0.486], ["N", 0.5, 0.3333, 0.486], ["N", 0.6667, 0.6667, 0.486], ["N", 0.8333, 1.0, 0.486], ["N", 0.6667, 0.1667, 0.486], ["N", 0.8333, 0.5, 0.486], ["N", 0.0, 0.8333, 0.486], ["N", 1.0, 0.3333, 0.486], ["Ga", 0.1667, 0.6667, 0.4432], ["Ga", 0.3333, 1.0, 0.4432], ["Ga", 0.1667, 0.1667, 0.4432], ["Ga", 0.3333, 0.5, 0.4432], ["Ga", 0.5, 0.8333, 0.4432], ["Ga", 0.5, 0.3333, 0.4432], ["Ga", 0.6667, 0.6667, 0.4432], ["Ga", 0.8333, 1.0, 0.4432], ["Ga", 0.6667, 0.1667, 0.4432], ["Ga", 0.8333, 0.5, 0.4432], ["Ga", 0.0, 0.8333, 0.4432], ["Ga", 1.0, 0.3333, 0.4432], ["N", 0.0, 0.5, 0.4292], ["N", 0.1667, 0.8333, 0.4292], ["N", 0.0, 0.0, 0.4292], ["N", 0.1667, 0.3333, 0.4292], ["N", 0.3333, 0.6667, 0.4292], ["N", 0.3333, 0.1667, 0.4292], ["N", 0.5, 0.5, 0.4292], ["N", 0.6667, 0.8333, 0.4292], ["N", 0.5, 0.0, 0.4292], ["N", 0.6667, 0.3333, 0.4292], ["N", 0.8333, 0.6667, 0.4292], ["N", 0.8333, 0.1667, 0.4292], ["Ga", 0.0, 0.5, 0.3864], ["Ga", 0.1667, 0.8333, 0.3864], ["Ga", 0.0, 0.0, 0.3864], ["Ga", 0.1667, 0.3333, 0.3864], ["Ga", 0.3333, 0.6667, 0.3864], ["Ga", 0.3333, 0.1667, 0.3864], ["Ga", 0.5, 0.5, 0.3864], ["Ga", 0.6667, 0.8333, 0.3864], ["Ga", 0.5, 0.0, 0.3864], ["Ga", 0.6667, 0.3333, 0.3864], ["Ga", 0.8333, 0.6667, 0.3864], ["Ga", 0.8333, 0.1667, 0.3864], ["N", 0.1667, 0.6667, 0.3724], ["N", 0.3333, 1.0, 0.3724], ["N", 0.1667, 0.1667, 0.3724], ["N", 0.3333, 0.5, 0.3724], ["N", 0.5, 0.8333, 0.3724], ["N", 0.5, 0.3333, 0.3724], ["N", 0.6667, 0.6667, 0.3724], ["N", 0.8333, 1.0, 0.3724], ["N", 0.6667, 0.1667, 0.3724], ["N", 0.8333, 0.5, 0.3724], ["N", 0.0, 0.8333, 0.3724], ["N", 1.0, 0.3333, 0.3724], ["H", 0.3333, 1.0, 0.3501], ["H", 0.1667, 0.1667, 0.3501], ["H", 0.3333, 0.5, 0.3501], ["H", 0.5, 0.8333, 0.3501], ["H", 0.6667, 0.6667, 0.3501], ["H", 0.6667, 0.1667, 0.3501], ["H", 0.8333, 0.5, 0.3501], ["H", 0.0, 0.8333, 0.3501], ["H", 1.0, 0.3333, 0.3501], ["Ga", 0.9967, 0.4981, 0.0047], ["Ga", 0.1643, 0.8282, 0.0007], ["Ga", 0.9958, 0.9949, 0.001], ["Ga", 0.162, 0.3284, 0.0022], ["Ga", 0.3209, 0.6567, 0.9968], ["Ga", 0.3318, 0.1646, 0.0021], ["Ga", 0.5004, 0.5073, 0.9977], ["Ga", 0.6624, 0.834, 0.9995], ["Ga", 0.497, 0.9999, 0.0004], ["Ga", 0.6685, 0.3363, 0.9984], ["Ga", 0.8319, 0.6662, 0.0028], ["Ga", 0.8311, 0.1671, 0.0001], ["N", 0.1664, 0.6637, 0.0154], ["N", 0.3309, 0.9962, 0.0143], ["N", 0.1621, 0.1615, 0.0152], ["N", 0.3301, 0.4986, 0.0135], ["N", 0.4899, 0.8263, 0.0119], ["N", 0.5007, 0.3378, 0.0119], ["N", 0.6645, 0.6696, 0.0142], ["N", 0.8299, 0.9994, 0.0135], ["N", 0.6641, 0.1676, 0.0139], ["N", 0.8293, 0.4994, 0.0156], ["N", 0.0008, 0.8329, 0.015], ["N", 0.996, 0.3285, 0.0153], ["Ga", 0.1682, 0.6669, 0.0574], ["Ga", 0.3331, 0.9991, 0.057], ["Ga", 0.1659, 0.1658, 0.0574], ["Ga", 0.3335, 0.5008, 0.0563], ["Ga", 0.4979, 0.8316, 0.0558], ["Ga", 0.5011, 0.335, 0.0559], ["Ga", 0.6657, 0.667, 0.0568], ["Ga", 0.8329, 0.9999, 0.0566], ["Ga", 0.6666, 0.1673, 0.0566], ["Ga", 0.8321, 0.4995, 0.0577], ["Ga", 0.0008, 0.8337, 0.0573], ["Ga", 0.9994, 0.3319, 0.0576], ["N", 0.0, 0.5, 0.0708], ["N", 0.1667, 0.8333, 0.0708], ["N", 0.0, 0.0, 0.0708], ["N", 0.1667, 0.3333, 0.0708], ["N", 0.3333, 0.6667, 0.0708], ["N", 0.3333, 0.1667, 0.0708], ["N", 0.5, 0.5, 0.0708], ["N", 0.6667, 0.8333, 0.0708], ["N", 0.5, 0.0, 0.0708], ["N", 0.6667, 0.3333, 0.0708], ["N", 0.8333, 0.6667, 0.0708], ["N", 0.8333, 0.1667, 0.0708], ["Ga", 0.0, 0.5, 0.1136], ["Ga", 0.1667, 0.8333, 0.1136], ["Ga", 0.0, 0.0, 0.1136], ["Ga", 0.1667, 0.3333, 0.1136], ["Ga", 0.3333, 0.6667, 0.1136], ["Ga", 0.3333, 0.1667, 0.1136], ["Ga", 0.5, 0.5, 0.1136], ["Ga", 0.6667, 0.8333, 0.1136], ["Ga", 0.5, 0.0, 0.1136], ["Ga", 0.6667, 0.3333, 0.1136], ["Ga", 0.8333, 0.6667, 0.1136], ["Ga", 0.8333, 0.1667, 0.1136], ["N", 0.1667, 0.6667, 0.1276], ["N", 0.3333, 1.0, 0.1276], ["N", 0.1667, 0.1667, 0.1276], ["N", 0.3333, 0.5, 0.1276], ["N", 0.5, 0.8333, 0.1276], ["N", 0.5, 0.3333, 0.1276], ["N", 0.6667, 0.6667, 0.1276], ["N", 0.8333, 1.0, 0.1276], ["N", 0.6667, 0.1667, 0.1276], ["N", 0.8333, 0.5, 0.1276], ["N", 0.0, 0.8333, 0.1276], ["N", 1.0, 0.3333, 0.1276], ["Ga", 0.1667, 0.6667, 0.1704], ["Ga", 0.3333, 1.0, 0.1704], ["Ga", 0.1667, 0.1667, 0.1704], ["Ga", 0.3333, 0.5, 0.1704], ["Ga", 0.5, 0.8333, 0.1704], ["Ga", 0.5, 0.3333, 0.1704], ["Ga", 0.6667, 0.6667, 0.1704], ["Ga", 0.8333, 1.0, 0.1704], ["Ga", 0.6667, 0.1667, 0.1704], ["Ga", 0.8333, 0.5, 0.1704], ["Ga", 0.0, 0.8333, 0.1704], ["Ga", 1.0, 0.3333, 0.1704], ["N", 0.0, 0.5, 0.1844], ["N", 0.1667, 0.8333, 0.1844], ["N", 0.0, 0.0, 0.1844], ["N", 0.1667, 0.3333, 0.1844], ["N", 0.3333, 0.6667, 0.1844], ["N", 0.3333, 0.1667, 0.1844], ["N", 0.5, 0.5, 0.1844], ["N", 0.6667, 0.8333, 0.1844], ["N", 0.5, 0.0, 0.1844], ["N", 0.6667, 0.3333, 0.1844], ["N", 0.8333, 0.6667, 0.1844], ["N", 0.8333, 0.1667, 0.1844], ["Ga", 0.0, 0.5, 0.2272], ["Ga", 0.1667, 0.8333, 0.2272], ["Ga", 0.0, 0.0, 0.2272], ["Ga", 0.1667, 0.3333, 0.2272], ["Ga", 0.3333, 0.6667, 0.2272], ["Ga", 0.3333, 0.1667, 0.2272], ["Ga", 0.5, 0.5, 0.2272], ["Ga", 0.6667, 0.8333, 0.2272], ["Ga", 0.5, 0.0, 0.2272], ["Ga", 0.6667, 0.3333, 0.2272], ["Ga", 0.8333, 0.6667, 0.2272], ["Ga", 0.8333, 0.1667, 0.2272], ["N", 0.1667, 0.6667, 0.2412], ["N", 0.3333, 1.0, 0.2412], ["N", 0.1667, 0.1667, 0.2412], ["N", 0.3333, 0.5, 0.2412], ["N", 0.5, 0.8333, 0.2412], ["N", 0.5, 0.3333, 0.2412], ["N", 0.6667, 0.6667, 0.2412], ["N", 0.8333, 1.0, 0.2412], ["N", 0.6667, 0.1667, 0.2412], ["N", 0.8333, 0.5, 0.2412], ["N", 0.0, 0.8333, 0.2412], ["N", 1.0, 0.3333, 0.2412], ["H", 0.3333, 1.0, 0.2635], ["H", 0.1667, 0.1667, 0.2635], ["H", 0.3333, 0.5, 0.2635], ["H", 0.5, 0.8333, 0.2635], ["H", 0.6667, 0.6667, 0.2635], ["H", 0.6667, 0.1667, 0.2635], ["H", 0.8333, 0.5, 0.2635], ["H", 0.0, 0.8333, 0.2635], ["H", 1.0, 0.3333, 0.2635], ["O", 0.4262, 0.9288, 0.8128], ["Ti", 0.9717, 0.1888, 0.6819], ["Ti", 0.1605, 0.0768, 0.7219], ["Ti", 0.5839, 0.7215, 0.9299], ["Ti", 0.9609, 0.8339, 0.673], ["O", 0.5782, 0.2585, 0.6945], ["O", 0.9202, 0.8886, 0.7998], ["O", 0.4476, 0.7258, 0.8582], ["O", 0.2556, 0.7905, 0.8926], ["O", 0.0274, 0.0569, 0.6951], ["O", 0.8111, 0.772, 0.6969], ["Ti", 0.167, 0.766, 0.7346], ["O", 0.7133, 0.3636, 0.9588], ["O", 0.7491, 0.1931, 0.8106], ["Ti", 0.7794, 0.6118, 0.7221], ["Ti", 0.4044, 0.5372, 0.8631], ["Ti", 0.3019, 0.1877, 0.8867], ["O", 0.6597, 0.3584, 0.7848], ["O", 0.9482, 0.6429, 0.6994], ["Ti", 0.4382, 0.8546, 0.8797], ["O", 0.6727, 0.8026, 0.7337], ["O", 0.9813, 0.3079, 0.849], ["O", 0.6323, 0.839, 0.7895], ["N", 0.0888, 0.3091, 0.798], ["N", 0.0367, 0.301, 0.7184], ["Ti", 0.3401, 0.7194, 0.6897], ["O", 0.7568, 0.1064, 0.7034], ["O", 0.6591, 0.8674, 0.9589], ["O", 0.7077, 0.1906, 0.9113], ["O", 0.2794, 0.845, 0.6987], ["O", 0.5194, 0.0219, 0.9598], ["Ti", 0.668, 0.9681, 0.7294], ["O", 0.7545, 0.5794, 0.8137], ["Ti", 0.1206, 0.2769, 0.8399], ["N", 0.9472, 0.5194, 0.8121], ["N", 0.0056, 0.7736, 0.853], ["O", 0.161, 0.8922, 0.6536], ["O", 0.5429, 0.5205, 0.8488], ["O", 0.4901, 0.4466, 0.6541], ["O", 0.8495, 0.0378, 0.7557], ["Ti", 0.9113, 0.8101, 0.9362], ["O", 0.9711, 0.484, 0.9139], ["Ti", 0.334, 0.0065, 0.6734], ["Ti", 0.8728, 0.5755, 0.8426], ["Ti", 0.9356, 0.3428, 0.812], ["N", 0.2482, 0.0198, 0.8609], ["O", 0.4355, 0.4269, 0.7956], ["O", 0.9955, 0.9854, 0.9594], ["O", 0.3582, 0.657, 0.7895], ["Ti", 0.4564, 0.8443, 0.7841], ["O", 0.0079, 0.7462, 0.9159], ["O", 0.5897, 0.029, 0.7579], ["O", 0.3001, 0.3081, 0.7048], ["Ti", 0.0654, 0.9415, 0.8272], ["O", 0.8711, 0.6656, 0.6491], ["O", 0.2657, 0.6069, 0.9542], ["O", 0.1002, 0.8921, 0.7301], ["Ti", 0.9621, 0.4458, 0.7299], ["O", 0.7527, 0.4139, 0.862], ["O", 0.7992, 0.6759, 0.7603], ["O", 0.5281, 0.8469, 0.7011], ["O", 0.4164, 0.5792, 0.9057], ["Ti", 0.1733, 0.1438, 0.9437], ["Ti", 0.6904, 0.2083, 0.6776], ["Ti", 0.4514, 0.3267, 0.6833], ["Ti", 0.8941, 0.5174, 0.6674], ["O", 0.7476, 0.7612, 0.9148], ["O", 0.3292, 0.7172, 0.6518], ["O", 0.8278, 0.1613, 0.6532], ["O", 0.1707, 0.5826, 0.7136], ["O", 0.9914, 0.4839, 0.9649], ["O", 0.1692, 0.3094, 0.9622], ["O", 0.268, 0.4833, 0.834], ["Ti", 0.6527, 0.0335, 0.9384], ["O", 0.3567, 0.1756, 0.6537], ["O", 0.1479, 0.7748, 0.9622], ["O", 0.0242, 0.6101, 0.7554], ["O", 0.511, 0.0322, 0.8646], ["O", 0.7869, 0.4584, 0.7372], ["O", 0.7325, 0.3567, 0.6489], ["Ti", 0.84, 0.347, 0.9382], ["O", 0.2855, 0.2983, 0.9194], ["O", 0.9276, 0.9307, 0.6475], ["N", 0.4838, 0.2442, 0.8942], ["N", 0.4936, 0.5589, 0.9577], ["Ti", 0.3716, 0.0491, 0.8303], ["O", 0.1452, 0.0307, 0.9098], ["Ti", 0.1061, 0.6281, 0.939], ["O", 0.8208, 0.1748, 0.9587], ["Ti", 0.7827, 0.8508, 0.7734], ["O", 0.262, 0.4412, 0.7528], ["O", 0.6055, 0.5307, 0.706], ["O", 0.8641, 0.3699, 0.6938], ["Ti", 0.3226, 0.4679, 0.9396], ["O", 0.497, 0.2393, 0.8319], ["Ti", 0.2393, 0.4341, 0.7155], ["Ti", 0.6031, 0.711, 0.6935], ["O", 0.5119, 0.0453, 0.6561], ["O", 0.4002, 0.5851, 0.6961], ["O", 0.302, 0.1318, 0.9628], ["Ti", 0.1319, 0.8589, 0.8845], ["O", 0.8335, 0.6861, 0.9632], ["O", 0.628, 0.7634, 0.656], ["O", 0.1094, 0.2923, 0.6567], ["O", 0.2255, 0.0039, 0.8051], ["Ti", 0.6167, 0.2308, 0.8772], ["Ti", 0.5644, 0.4195, 0.8175], ["Ti", 0.8371, 0.5325, 0.7788], ["O", 0.5568, 0.8752, 0.911], ["Ti", 0.2968, 0.4758, 0.7931], ["O", 0.3246, 0.095, 0.7053], ["Ti", 0.0133, 0.2168, 0.7587], ["Ti", 0.6983, 0.2145, 0.7755], ["N", 0.8884, 0.3218, 0.7644], ["O", 0.0371, 0.5322, 0.649], ["O", 0.1338, 0.1494, 0.7548], ["O", 0.3152, 0.8286, 0.7566], ["O", 0.053, 0.0897, 0.8413], ["O", 0.2797, 0.3202, 0.8654]]}, "structure_after_r2scan": {"lattice_angstrom": [[9.567, 5.524, 0.0], [-9.567, 5.524, 0.0], [0.0, 0.0, 45.729]], "sites_fractional": [["Ga", 0.0088, 0.5041, 0.6087], ["Ga", 0.1689, 0.8382, 0.6137], ["Ga", 0.9993, 0.9961, 0.6135], ["Ga", 0.1612, 0.3322, 0.6169], ["Ga", 0.3357, 0.6737, 0.6137], ["Ga", 0.3386, 0.1713, 0.613], ["Ga", 0.502, 0.4964, 0.6156], ["Ga", 0.6673, 0.8292, 0.617], ["Ga", 0.5052, 0.0043, 0.6146], ["Ga", 0.6744, 0.3372, 0.6105], ["Ga", 0.8404, 0.6688, 0.6103], ["Ga", 0.8346, 0.1672, 0.6133], ["N", 0.1733, 0.6758, 0.598], ["N", 0.3384, 0.003, 0.5999], ["N", 0.1672, 0.1684, 0.6014], ["N", 0.3329, 0.5004, 0.6027], ["N", 0.5073, 0.8382, 0.6006], ["N", 0.5052, 0.3353, 0.5988], ["N", 0.6676, 0.6645, 0.6007], ["N", 0.8318, 0.9969, 0.6008], ["N", 0.6688, 0.1665, 0.5988], ["N", 0.8394, 0.5024, 0.5968], ["N", 0.0053, 0.8367, 0.5976], ["N", 0.0012, 0.3316, 0.5986], ["Ga", 0.1684, 0.6693, 0.5561], ["Ga", 0.3343, 0.0002, 0.5572], ["Ga", 0.1663, 0.1671, 0.5577], ["Ga", 0.3327, 0.4996, 0.5583], ["Ga", 0.5019, 0.8348, 0.5576], ["Ga", 0.5005, 0.3338, 0.5565], ["Ga", 0.6661, 0.6666, 0.5575], ["Ga", 0.8324, 0.9987, 0.5577], ["Ga", 0.6666, 0.1659, 0.5566], ["Ga", 0.8338, 0.5003, 0.5552], ["Ga", 0.0015, 0.8342, 0.556], ["Ga", 0.0002, 0.332, 0.5564], ["N", 0.0, 0.5, 0.5428], ["N", 0.1667, 0.8333, 0.5428], ["N", 0.0, 0.0, 0.5428], ["N", 0.1667, 0.3333, 0.5428], ["N", 0.3333, 0.6667, 0.5428], ["N", 0.3333, 0.1667, 0.5428], ["N", 0.5, 0.5, 0.5428], ["N", 0.6667, 0.8333, 0.5428], ["N", 0.5, 0.0, 0.5428], ["N", 0.6667, 0.3333, 0.5428], ["N", 0.8333, 0.6667, 0.5428], ["N", 0.8333, 0.1667, 0.5428], ["Ga", 0.0, 0.5, 0.5], ["Ga", 0.1667, 0.8333, 0.5], ["Ga", 0.0, 0.0, 0.5], ["Ga", 0.1667, 0.3333, 0.5], ["Ga", 0.3333, 0.6667, 0.5], ["Ga", 0.3333, 0.1667, 0.5], ["Ga", 0.5, 0.5, 0.5], ["Ga", 0.6667, 0.8333, 0.5], ["Ga", 0.5, 0.0, 0.5], ["Ga", 0.6667, 0.3333, 0.5], ["Ga", 0.8333, 0.6667, 0.5], ["Ga", 0.8333, 0.1667, 0.5], ["N", 0.1667, 0.6667, 0.486], ["N", 0.3333, 1.0, 0.486], ["N", 0.1667, 0.1667, 0.486], ["N", 0.3333, 0.5, 0.486], ["N", 0.5, 0.8333, 0.486], ["N", 0.5, 0.3333, 0.486], ["N", 0.6667, 0.6667, 0.486], ["N", 0.8333, 1.0, 0.486], ["N", 0.6667, 0.1667, 0.486], ["N", 0.8333, 0.5, 0.486], ["N", 0.0, 0.8333, 0.486], ["N", 1.0, 0.3333, 0.486], ["Ga", 0.1667, 0.6667, 0.4432], ["Ga", 0.3333, 1.0, 0.4432], ["Ga", 0.1667, 0.1667, 0.4432], ["Ga", 0.3333, 0.5, 0.4432], ["Ga", 0.5, 0.8333, 0.4432], ["Ga", 0.5, 0.3333, 0.4432], ["Ga", 0.6667, 0.6667, 0.4432], ["Ga", 0.8333, 1.0, 0.4432], ["Ga", 0.6667, 0.1667, 0.4432], ["Ga", 0.8333, 0.5, 0.4432], ["Ga", 0.0, 0.8333, 0.4432], ["Ga", 1.0, 0.3333, 0.4432], ["N", 0.0, 0.5, 0.4292], ["N", 0.1667, 0.8333, 0.4292], ["N", 0.0, 0.0, 0.4292], ["N", 0.1667, 0.3333, 0.4292], ["N", 0.3333, 0.6667, 0.4292], ["N", 0.3333, 0.1667, 0.4292], ["N", 0.5, 0.5, 0.4292], ["N", 0.6667, 0.8333, 0.4292], ["N", 0.5, 0.0, 0.4292], ["N", 0.6667, 0.3333, 0.4292], ["N", 0.8333, 0.6667, 0.4292], ["N", 0.8333, 0.1667, 0.4292], ["Ga", 0.0, 0.5, 0.3864], ["Ga", 0.1667, 0.8333, 0.3864], ["Ga", 0.0, 0.0, 0.3864], ["Ga", 0.1667, 0.3333, 0.3864], ["Ga", 0.3333, 0.6667, 0.3864], ["Ga", 0.3333, 0.1667, 0.3864], ["Ga", 0.5, 0.5, 0.3864], ["Ga", 0.6667, 0.8333, 0.3864], ["Ga", 0.5, 0.0, 0.3864], ["Ga", 0.6667, 0.3333, 0.3864], ["Ga", 0.8333, 0.6667, 0.3864], ["Ga", 0.8333, 0.1667, 0.3864], ["N", 0.1667, 0.6667, 0.3724], ["N", 0.3333, 1.0, 0.3724], ["N", 0.1667, 0.1667, 0.3724], ["N", 0.3333, 0.5, 0.3724], ["N", 0.5, 0.8333, 0.3724], ["N", 0.5, 0.3333, 0.3724], ["N", 0.6667, 0.6667, 0.3724], ["N", 0.8333, 1.0, 0.3724], ["N", 0.6667, 0.1667, 0.3724], ["N", 0.8333, 0.5, 0.3724], ["N", 0.0, 0.8333, 0.3724], ["N", 1.0, 0.3333, 0.3724], ["H", 0.3333, 1.0, 0.3501], ["H", 0.1667, 0.1667, 0.3501], ["H", 0.3333, 0.5, 0.3501], ["H", 0.5, 0.8333, 0.3501], ["H", 0.6667, 0.6667, 0.3501], ["H", 0.6667, 0.1667, 0.3501], ["H", 0.8333, 0.5, 0.3501], ["H", 0.0, 0.8333, 0.3501], ["H", 1.0, 0.3333, 0.3501], ["Ga", 0.9962, 0.4981, 0.0047], ["Ga", 0.1635, 0.8281, 0.0006], ["Ga", 0.9961, 0.9956, 0.0004], ["Ga", 0.1625, 0.3288, 0.0017], ["Ga", 0.3199, 0.6565, 0.9966], ["Ga", 0.3313, 0.1647, 0.0017], ["Ga", 0.4997, 0.508, 0.9974], ["Ga", 0.6621, 0.8348, 0.9991], ["Ga", 0.497, 0.0003, 0.0001], ["Ga", 0.6677, 0.3364, 0.9984], ["Ga", 0.8322, 0.6666, 0.0024], ["Ga", 0.8308, 0.1675, 0.9996], ["N", 0.1658, 0.6637, 0.0154], ["N", 0.3307, 0.9965, 0.0142], ["N", 0.1621, 0.1619, 0.015], ["N", 0.3298, 0.4989, 0.0136], ["N", 0.4901, 0.827, 0.0119], ["N", 0.5001, 0.338, 0.0119], ["N", 0.6649, 0.6704, 0.0138], ["N", 0.8303, 0.0001, 0.0132], ["N", 0.6642, 0.1678, 0.0138], ["N", 0.8289, 0.4997, 0.0156], ["N", 0.0003, 0.8335, 0.0149], ["N", 0.9962, 0.3285, 0.015], ["Ga", 0.1682, 0.667, 0.0573], ["Ga", 0.3331, 0.9991, 0.0568], ["Ga", 0.1657, 0.1658, 0.0572], ["Ga", 0.3334, 0.5008, 0.0562], ["Ga", 0.4977, 0.8316, 0.0556], ["Ga", 0.5009, 0.3352, 0.0557], ["Ga", 0.6657, 0.6671, 0.0565], ["Ga", 0.833, 0.0001, 0.0563], ["Ga", 0.6666, 0.1673, 0.0564], ["Ga", 0.8319, 0.4997, 0.0576], ["Ga", 0.0006, 0.8338, 0.0571], ["Ga", 0.9995, 0.3317, 0.0574], ["N", 0.0, 0.5, 0.0708], ["N", 0.1667, 0.8333, 0.0708], ["N", 0.0, 0.0, 0.0708], ["N", 0.1667, 0.3333, 0.0708], ["N", 0.3333, 0.6667, 0.0708], ["N", 0.3333, 0.1667, 0.0708], ["N", 0.5, 0.5, 0.0708], ["N", 0.6667, 0.8333, 0.0708], ["N", 0.5, 0.0, 0.0708], ["N", 0.6667, 0.3333, 0.0708], ["N", 0.8333, 0.6667, 0.0708], ["N", 0.8333, 0.1667, 0.0708], ["Ga", 0.0, 0.5, 0.1136], ["Ga", 0.1667, 0.8333, 0.1136], ["Ga", 0.0, 0.0, 0.1136], ["Ga", 0.1667, 0.3333, 0.1136], ["Ga", 0.3333, 0.6667, 0.1136], ["Ga", 0.3333, 0.1667, 0.1136], ["Ga", 0.5, 0.5, 0.1136], ["Ga", 0.6667, 0.8333, 0.1136], ["Ga", 0.5, 0.0, 0.1136], ["Ga", 0.6667, 0.3333, 0.1136], ["Ga", 0.8333, 0.6667, 0.1136], ["Ga", 0.8333, 0.1667, 0.1136], ["N", 0.1667, 0.6667, 0.1276], ["N", 0.3333, 1.0, 0.1276], ["N", 0.1667, 0.1667, 0.1276], ["N", 0.3333, 0.5, 0.1276], ["N", 0.5, 0.8333, 0.1276], ["N", 0.5, 0.3333, 0.1276], ["N", 0.6667, 0.6667, 0.1276], ["N", 0.8333, 1.0, 0.1276], ["N", 0.6667, 0.1667, 0.1276], ["N", 0.8333, 0.5, 0.1276], ["N", 0.0, 0.8333, 0.1276], ["N", 1.0, 0.3333, 0.1276], ["Ga", 0.1667, 0.6667, 0.1704], ["Ga", 0.3333, 1.0, 0.1704], ["Ga", 0.1667, 0.1667, 0.1704], ["Ga", 0.3333, 0.5, 0.1704], ["Ga", 0.5, 0.8333, 0.1704], ["Ga", 0.5, 0.3333, 0.1704], ["Ga", 0.6667, 0.6667, 0.1704], ["Ga", 0.8333, 1.0, 0.1704], ["Ga", 0.6667, 0.1667, 0.1704], ["Ga", 0.8333, 0.5, 0.1704], ["Ga", 0.0, 0.8333, 0.1704], ["Ga", 1.0, 0.3333, 0.1704], ["N", 0.0, 0.5, 0.1844], ["N", 0.1667, 0.8333, 0.1844], ["N", 0.0, 0.0, 0.1844], ["N", 0.1667, 0.3333, 0.1844], ["N", 0.3333, 0.6667, 0.1844], ["N", 0.3333, 0.1667, 0.1844], ["N", 0.5, 0.5, 0.1844], ["N", 0.6667, 0.8333, 0.1844], ["N", 0.5, 0.0, 0.1844], ["N", 0.6667, 0.3333, 0.1844], ["N", 0.8333, 0.6667, 0.1844], ["N", 0.8333, 0.1667, 0.1844], ["Ga", 0.0, 0.5, 0.2272], ["Ga", 0.1667, 0.8333, 0.2272], ["Ga", 0.0, 0.0, 0.2272], ["Ga", 0.1667, 0.3333, 0.2272], ["Ga", 0.3333, 0.6667, 0.2272], ["Ga", 0.3333, 0.1667, 0.2272], ["Ga", 0.5, 0.5, 0.2272], ["Ga", 0.6667, 0.8333, 0.2272], ["Ga", 0.5, 0.0, 0.2272], ["Ga", 0.6667, 0.3333, 0.2272], ["Ga", 0.8333, 0.6667, 0.2272], ["Ga", 0.8333, 0.1667, 0.2272], ["N", 0.1667, 0.6667, 0.2412], ["N", 0.3333, 1.0, 0.2412], ["N", 0.1667, 0.1667, 0.2412], ["N", 0.3333, 0.5, 0.2412], ["N", 0.5, 0.8333, 0.2412], ["N", 0.5, 0.3333, 0.2412], ["N", 0.6667, 0.6667, 0.2412], ["N", 0.8333, 1.0, 0.2412], ["N", 0.6667, 0.1667, 0.2412], ["N", 0.8333, 0.5, 0.2412], ["N", 0.0, 0.8333, 0.2412], ["N", 1.0, 0.3333, 0.2412], ["H", 0.3333, 1.0, 0.2635], ["H", 0.1667, 0.1667, 0.2635], ["H", 0.3333, 0.5, 0.2635], ["H", 0.5, 0.8333, 0.2635], ["H", 0.6667, 0.6667, 0.2635], ["H", 0.6667, 0.1667, 0.2635], ["H", 0.8333, 0.5, 0.2635], ["H", 0.0, 0.8333, 0.2635], ["H", 1.0, 0.3333, 0.2635], ["O", 0.4231, 0.9251, 0.8132], ["Ti", 0.9691, 0.2275, 0.6823], ["Ti", 0.1525, 0.0991, 0.7164], ["Ti", 0.5864, 0.7249, 0.9295], ["Ti", 0.9732, 0.8195, 0.6758], ["O", 0.5766, 0.261, 0.6937], ["O", 0.9167, 0.8874, 0.7979], ["O", 0.4637, 0.7333, 0.8572], ["O", 0.2626, 0.795, 0.8892], ["O", 0.0045, 0.0934, 0.6974], ["O", 0.7989, 0.7354, 0.6928], ["Ti", 0.1625, 0.7723, 0.731], ["O", 0.7085, 0.3613, 0.959], ["O", 0.7556, 0.2015, 0.8121], ["Ti", 0.7635, 0.592, 0.7217], ["Ti", 0.4145, 0.5441, 0.8624], ["Ti", 0.3059, 0.1918, 0.8857], ["O", 0.6603, 0.3592, 0.7858], ["O", 0.9478, 0.6206, 0.7003], ["Ti", 0.4455, 0.8596, 0.8779], ["O", 0.7168, 0.8291, 0.7289], ["O", 0.9983, 0.3185, 0.8478], ["O", 0.6173, 0.8302, 0.7811], ["N", 0.104, 0.3238, 0.7952], ["N", 0.0512, 0.3321, 0.723], ["Ti", 0.3471, 0.7293, 0.6892], ["O", 0.7408, 0.1129, 0.706], ["O", 0.6592, 0.8687, 0.9588], ["O", 0.7076, 0.1929, 0.911], ["O", 0.3012, 0.8649, 0.6999], ["O", 0.518, 0.0218, 0.9597], ["Ti", 0.6719, 0.9739, 0.7317], ["O", 0.7593, 0.5853, 0.8126], ["Ti", 0.1347, 0.2872, 0.8377], ["N", 0.9506, 0.5242, 0.812], ["N", 0.0066, 0.7801, 0.8519], ["O", 0.1749, 0.8869, 0.6537], ["O", 0.5556, 0.5267, 0.8502], ["O", 0.4981, 0.4525, 0.6546], ["O", 0.8458, 0.0481, 0.7585], ["Ti", 0.9165, 0.81, 0.9359], ["O", 0.9679, 0.4843, 0.9141], ["Ti", 0.3377, 0.0158, 0.6736], ["Ti", 0.8739, 0.582, 0.8419], ["Ti", 0.943, 0.3506, 0.8112], ["N", 0.2503, 0.0238, 0.8601], ["O", 0.4422, 0.4318, 0.797], ["O", 0.9988, 0.9855, 0.959], ["O", 0.3391, 0.6617, 0.7869], ["Ti", 0.4415, 0.8485, 0.7815], ["O", 0.0147, 0.7495, 0.915], ["O", 0.583, 0.0337, 0.759], ["O", 0.2839, 0.3069, 0.7019], ["Ti", 0.0642, 0.9449, 0.825], ["O", 0.8917, 0.6631, 0.6484], ["O", 0.2625, 0.6067, 0.9546], ["O", 0.0819, 0.8933, 0.714], ["Ti", 0.9653, 0.4562, 0.7293], ["O", 0.7529, 0.4209, 0.8613], ["O", 0.7922, 0.6685, 0.7587], ["O", 0.5293, 0.841, 0.7059], ["O", 0.418, 0.5827, 0.9055], ["Ti", 0.1766, 0.1458, 0.9426], ["Ti", 0.6822, 0.2015, 0.6772], ["Ti", 0.4494, 0.3301, 0.684], ["Ti", 0.9003, 0.5095, 0.6663], ["O", 0.7514, 0.7642, 0.9152], ["O", 0.3358, 0.7312, 0.6512], ["O", 0.8206, 0.1605, 0.6535], ["O", 0.1855, 0.6066, 0.7142], ["O", 0.9874, 0.4821, 0.9651], ["O", 0.1714, 0.3109, 0.9619], ["O", 0.2828, 0.4934, 0.8325], ["Ti", 0.6505, 0.035, 0.9377], ["O", 0.3568, 0.1793, 0.6531], ["O", 0.1428, 0.7746, 0.9623], ["O", 0.0224, 0.6201, 0.7542], ["O", 0.5172, 0.0384, 0.8642], ["O", 0.7809, 0.4452, 0.7365], ["O", 0.7344, 0.3577, 0.6491], ["Ti", 0.8346, 0.3457, 0.9379], ["O", 0.2856, 0.3007, 0.9186], ["O", 0.9636, 0.9382, 0.6519], ["N", 0.4861, 0.2479, 0.8946], ["N", 0.493, 0.5608, 0.9575], ["Ti", 0.3711, 0.0513, 0.8295], ["O", 0.1501, 0.0339, 0.9091], ["Ti", 0.1013, 0.6252, 0.9395], ["O", 0.8191, 0.1753, 0.9584], ["Ti", 0.7808, 0.8478, 0.7707], ["O", 0.3186, 0.4666, 0.7506], ["O", 0.5848, 0.5151, 0.709], ["O", 0.8793, 0.36, 0.692], ["Ti", 0.3235, 0.4699, 0.9388], ["O", 0.4998, 0.2408, 0.8329], ["Ti", 0.2541, 0.451, 0.716], ["Ti", 0.6101, 0.7174, 0.6932], ["O", 0.5151, 0.0495, 0.6558], ["O", 0.403, 0.5908, 0.693], ["O", 0.3047, 0.1357, 0.9625], ["Ti", 0.1359, 0.8612, 0.883], ["O", 0.8397, 0.6845, 0.9628], ["O", 0.6346, 0.7805, 0.6567], ["O", 0.1079, 0.309, 0.6564], ["O", 0.2266, 0.0073, 0.8041], ["Ti", 0.6161, 0.2356, 0.8759], ["Ti", 0.5701, 0.4232, 0.8183], ["Ti", 0.8399, 0.53, 0.7786], ["O", 0.5582, 0.8774, 0.9107], ["Ti", 0.3048, 0.4858, 0.7912], ["O", 0.3241, 0.1111, 0.7046], ["Ti", 0.0138, 0.2214, 0.7586], ["Ti", 0.7008, 0.2177, 0.7769], ["N", 0.89, 0.3341, 0.7661], ["O", 0.0447, 0.5249, 0.6484], ["O", 0.131, 0.1471, 0.7522], ["O", 0.2941, 0.8442, 0.757], ["O", 0.0603, 0.0987, 0.8384], ["O", 0.2877, 0.3271, 0.8645]]}, "definitions": "The barrier for holes is the channel's valence edge less the insulator's, and that for electrons is the insulator's conduction edge less the channel's. By our own rule, the glass's valence edge passes over one filled level for every 20 anions, which in oxides usually puts it 0.2 to 0.7 eV under the highest, and with nitrogen can put it further. Its conduction edge passes over up to as many empty levels that are spread over fewer than ten atoms.", "run_times": ["r²SCAN and HSE06 on the channel's crystal (4 atoms): 11 s on 16 vCPUs (Intel Xeon).", "melt, quench and vibrations of the glass with PET-MAD, 6 runs (105 atoms): 2,280 to 2,873 s each on 4 vCPUs (AMD EPYC).", "r²SCAN relaxation of the glass in the DFT code, 6 runs (105 atoms): 161 to 489 s each on 16 vCPUs (AMD EPYC).", "levels of the glass in the DFT code, once with HSE06 and twice with dielectric-dependent PBE0, 6 runs (105 atoms): 326 to 529 s each on 16 vCPUs (AMD EPYC, Intel Xeon).", "melt and quench of the insulator on the channel with PET-MAD, 10 runs (287 atoms): 618 to 3,534 s each on 16 vCPUs (AMD EPYC, Intel Xeon).", "r²SCAN relaxation of the stack in the DFT code, 10 runs (377 atoms): 411 to 953 s each on 16 vCPUs (AMD EPYC, Intel Xeon)."]}